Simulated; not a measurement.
{"material": "amorphous Si₆₆Al₁₄Ti₁₂B₈ oxide", "nominal_atomic_percent": {"Al": 4.84, "B": 2.77, "O": 65.4, "Si": 22.84, "Ti": 4.15}, "how_its_cells_were_made": "The learned potential PET-MAD-S 1.6 cooled 6 melts of about 101 atoms (starting temperature 4200 to 4500 K) at 120 K/ps, with its pressure corrected to DFT's, to 45% of their starting temperature, and then to 300 K in a few ps. VASP, in r²SCAN+rVV10 without spin, then relaxed each glass's atoms and volume at 0 K. Springs kept the hot anions from pairing. So fast a quench leaves more disorder than a real glass has, and the composition may really crystallise or unmix.", "cell": "Number 2 of 6. One cell's values scatter about the glass's.", "atoms_in_the_cell": {"Al": 5, "B": 3, "O": 66, "Si": 23, "Ti": 4}, "structure": {"method": "A learned potential's quench, last relaxed in r²SCAN+rVV10 by our DFT code.", "cubic_cell_side_angstrom": 11.043, "positions_angstrom": {"Al": [[8.13, 7.52, 7.07], [5.55, 3.9, 8.92], [4.95, 9.35, 7.94], [9.05, 6.5, 10.05], [0.42, 1.01, 1.13]], "B": [[4.69, 3.57, 5.1], [5.14, 6.09, 2.79], [0.85, 6.01, 9.71]], "O": [[6.68, 4.28, 7.56], [4.88, 10.54, 9.5], [3.86, 9.13, 5.0], [1.22, 2.68, 4.43], [5.21, 0.23, 4.36], [3.1, 3.71, 0.91], [4.11, 7.9, 8.37], [6.69, 6.72, 6.48], [5.06, 4.82, 5.52], [10.56, 0.36, 10.85], [0.78, 7.81, 6.2], [1.58, 2.02, 6.95], [4.93, 2.27, 8.52], [6.03, 6.09, 1.76], [2.08, 1.25, 0.89], [6.71, 9.14, 7.82], [2.59, 6.92, 4.5], [2.9, 6.37, 1.1], [9.35, 3.07, 10.22], [3.16, 8.57, 2.56], [4.12, 1.84, 2.48], [5.68, 10.64, 1.05], [5.08, 7.16, 3.64], [0.75, 2.4, 9.42], [10.14, 7.23, 4.21], [9.41, 9.64, 3.53], [1.61, 4.76, 2.8], [8.3, 10.56, 1.42], [9.3, 6.15, 6.55], [3.48, 3.11, 5.5], [8.78, 5.25, 8.93], [7.84, 4.56, 5.47], [7.38, 1.43, 11.03], [4.23, 5.06, 2.89], [8.73, 10.43, 9.16], [9.03, 8.82, 6.36], [0.13, 0.21, 8.24], [1.59, 8.56, 0.52], [10.71, 2.54, 1.66], [10.89, 6.79, 10.44], [8.34, 6.27, 0.51], [0.29, 11.01, 2.5], [0.91, 5.21, 5.37], [6.7, 3.81, 10.24], [6.74, 1.34, 2.58], [2.71, 6.12, 7.02], [9.43, 1.34, 3.74], [2.06, 6.54, 9.46], [2.76, 0.56, 5.1], [10.0, 3.31, 7.67], [5.59, 2.84, 4.38], [8.13, 5.78, 3.18], [10.02, 8.59, 1.08], [4.22, 8.56, 0.18], [2.71, 0.74, 8.95], [10.26, 4.24, 3.81], [8.15, 3.41, 1.47], [7.68, 8.14, 2.21], [4.48, 10.63, 6.9], [4.39, 5.23, 8.89], [8.49, 7.78, 8.91], [6.75, 9.01, 10.42], [0.36, 4.82, 9.36], [4.37, 1.65, 10.9], [11.01, 10.51, 5.13], [10.92, 9.14, 9.65]], "Si": [[3.69, 7.95, 3.95], [0.12, 8.36, 11.02], [4.08, 10.69, 5.36], [6.47, 5.17, 6.17], [10.56, 3.42, 9.22], [1.32, 1.32, 8.37], [4.22, 1.13, 9.38], [5.39, 1.54, 3.44], [2.27, 2.04, 5.5], [0.85, 4.21, 4.1], [7.03, 0.49, 1.24], [5.33, 9.66, 10.87], [7.57, 6.55, 1.87], [3.41, 6.44, 8.45], [10.33, 10.64, 9.48], [7.69, 9.22, 9.11], [1.74, 6.57, 5.83], [8.87, 9.21, 2.06], [2.99, 7.99, 1.08], [2.95, 4.95, 1.9], [3.38, 2.1, 1.06], [7.87, 3.0, 10.96], [10.35, 11.03, 3.74]], "Ti": [[10.46, 8.74, 5.34], [9.27, 5.74, 4.57], [9.4, 2.86, 2.7], [8.7, 4.52, 7.35]]}}, "density": {"method": "The volume that VASP's r²SCAN+rVV10 gave after the learned potential's quench.", "known_error": "It was 4% from the measured density (root mean square) in 45 oxide glasses and dense films.", "g_per_cm3": 2.54}, "thermal_conductivity": {"method": "Calculated by the harmonic theory of Allen and Feldman, in r²SCAN+rVV10 without spin, by our plane-wave PAW DFT code. That relaxed the cell's atoms again at its volume, to 0.003 eV/Å, and found its force constants by perturbation theory, at 500 eV and Γ. They were interpolated to 4×4×4 wavevectors, with the long-ranged forces of the Born charges. A mode's diffusivity sums its couplings to the others by the heat flux, and we gave that sum's delta function a Gaussian's standard deviation of 1.5 meV, which is four spacings of the lower half of the modes. The modes have Bose–Einstein statistics, and the structure is frozen at every temperature. Anharmonicity, the long free paths of sound waves, any electrons' heat and a film's interfaces are left out.", "known_error": "It usually reads low, and it failed its check on films. For about 55 bulk oxide glasses at room temperature, it gave a median 0.8 of the measured value, and 0.65 to 1.1 for eight in ten. About a quarter of those were measured as diffusivities, which we multiplied by our own heat capacities. For 19 oxide and nitride films the median was 0.8 too, but that range was 0.5 to 1.6, and it predicted the changes between one laboratory's films no better than assuming none. In–Zn and In–Ga–Zn oxides read 0.45 to 0.75, and no oxide of Hf or Zr could be checked. Other temperatures are nearly unchecked, and the cold values can be much lower still, as Si₃N₄'s was at 100 K.", "at_300_k_w_per_m_k": 0.959, "along_x_y_and_z_at_300_k_w_per_m_k": [1.02, 0.989, 0.867], "by_temperature_w_per_m_k": {"100 K": 0.469, "150 K": 0.66, "200 K": 0.793, "250 K": 0.888, "300 K": 0.959, "400 K": 1.06, "500 K": 1.12, "600 K": 1.15}}, "dielectric_response": {"method": "Perturbation theory in r²SCAN+rVV10 by our DFT code, on a shifted 2×2×2 mesh, with the ions' part from the harmonic modes at Γ. One soft mode can dominate that part in a cell.", "known_error": "These weren't themselves checked against measurements. In 356 oxide cells both constants were a median 2% above those of a method in VASP, whose static constant erred by about 25% against measured oxides. That one was 1.6 to 1.8 times too high for five of nine films with much La or Zr, and only 0.4 to 0.6 of the four highest measured constants, those of Nb₂O₅, SrTa₂O₆, LaLuO₃ and a bismuth borate.", "electronic_dielectric_constant": 2.51, "static_dielectric_constant": 5.34, "mean_born_charges_e": {"Al": 2.84, "B": 2.28, "O": -1.7, "Si": 3.33, "Ti": 3.68}}, "run_times": ["r²SCAN+rVV10 relaxation, perturbation theory with a field and Allen–Feldman sums in our DFT code (101 atoms): 493 s on 16 vCPUs (AMD EPYC)."]}